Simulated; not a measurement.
{"formula": "La2Mo2N5", "space_group": "P4/mmm", "property": "plasma frequency and Fermi velocity", "method": {"name": "r²SCAN", "program": "The DFT code and BoltzTraP2 26.3.1", "known_error": "In our tests on 28 metals, its plasma frequencies missed the measured ones by 13% in the median and were mostly too high, most of all in the magnets Fe and FeSn, at 1.7 and 2.6 times the measured."}, "notes": ["BoltzTraP2 interpolated the bands from 405 irreducible k-points. The sums over the Fermi surface are at 300 K, without spin–orbit coupling. The plasma frequency is Drude's, unscreened. All electrons are taken to have one mean free path λ, which isn't calculated. Correlations that make electrons heavier are left out."], "values": {"plasma_frequency_eV": 4.03, "rms_fermi_velocity_1e5_m_per_s": 5.9, "resistivity_times_mean_free_path_1e-16_ohm_m2": 18.9, "lowest_plasma_frequency_eV": 2.88, "highest_plasma_frequency_eV": 4.5, "resistivity_times_mean_free_path_along_best_axis_1e-16_ohm_m2": 15.9, "resistivity_times_mean_free_path_along_worst_axis_1e-16_ohm_m2": 30.2}, "structure": {"cell": {"a": 4.016, "c": 7.573}, "sites": [["La", "1a", 0, 0, 0], ["La", "1b", 0, 0, 0.5], ["Mo", "2h", 0.5, 0.5, 0.2507], ["N", "1c", 0.5, 0.5, 0], ["N", "4i", 0, 0.5, 0.2721]], "relaxed_in": "r²SCAN", "starting_structure": "a calculated one from the Alexandria database"}, "ground_state": {"method": "r²SCAN", "program": "dft", "energy_above_hull_meV_per_atom": 33, "magnetic_order": "none"}, "notes_on_the_results": {"notes": ["The plasma frequency is 4.50 eV in the ab plane and 2.88 along c, with a root mean square of 4.03. On their own k-mesh, these sums have 0.24 states per eV and atom at the Fermi level.", "The resistivity times λ is 15.9 × 10⁻¹⁶ Ω m² in the ab plane and 30.2 along c, with a harmonic mean of 18.9."]}, "run_times": {"this_property": ["r²SCAN single point with band energies, 2 runs (9 atoms, 384 k-points): 13 s (bands at 72 k-points) and 13 s (bands at 160 k-points) on 4 vCPUs (AMD EPYC).", "r²SCAN single point with band energies, 3 runs (9 atoms, 384 k-points): from 9 s to 11 s (both of those: bands at 320 k-points) on 16 vCPUs (AMD EPYC), summing to 29 s.", "BoltzTraP2, band interpolation and Boltzmann transport, 3 runs (9 atoms, 5 bands): from 8 s (72 irreducible k-points) to 9 s (160 irreducible k-points) on 4 vCPUs (AMD EPYC), summing to 25 s.", "Together these used 11 vCPU-minutes."]}}